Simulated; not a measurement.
{"title": "an adsorbed RuO taking Cl from the terrace, and leaving as RuOCl, on Ru(10-10) with 4 Cl on the cell's terrace", "sort": "a metal adatom's uptake of a ligand, and its desorption", "process": "chemical etching, by neutral molecules or atoms in a vacuum, with no ions, light or solvent", "equation": "*RuO + *Cl → RuOCl(g)", "notation": "A star marks an atom or group that is bound to the metal, and (g) one molecule in the gas. The adatom is written with every ligand that touches it, whether or not that also touches the terrace.", "surface": "Ru(10-10), with one Ru adatom as *RuO, and 4 further Cl on the terrace in each cell (4.4 per nm²). A learned potential relaxed 240 arrangements, and DFT 3 of the lowest that have just those ligands on the adatom, a further Cl near it and a whole terrace. The lowest that kept those ligands and the terrace in DFT is used, and another form may be lower.", "series": [{"series": "A metal's adatom takes a ligand from the terrace and desorbs (the element that it takes: Cl; the atoms of that element that it already has: 0; its other ligands, which are O atoms: 1; the atoms of that element on the cell's terrace: 4)", "what_changes": "the metal and its face", "here": "Ru on Ru(10-10)"}, {"series": "A metal's adatom takes a ligand from the terrace and desorbs (the metal and its face: Ru on Ru(10-10); the atoms of that element that it already has: 0; its other ligands, which are O atoms: 1; the atoms of that element on the cell's terrace: 4)", "what_changes": "the element that it takes", "here": "Cl"}, {"series": "A metal's adatom takes a ligand from the terrace and desorbs (the metal and its face: Ru on Ru(10-10); the element that it takes: Cl; its other ligands, which are O atoms: 1; the atoms of that element on the cell's terrace: 4)", "what_changes": "the atoms of that element that it already has", "here": 0}, {"series": "A metal's adatom takes a ligand from the terrace and desorbs (the metal and its face: Ru on Ru(10-10); the element that it takes: Cl; the atoms of that element that it already has: 0; the atoms of that element on the cell's terrace: 4)", "what_changes": "its other ligands, which are O atoms", "here": 1}, {"series": "A metal's adatom takes a ligand from the terrace and desorbs (the metal and its face: Ru on Ru(10-10); the element that it takes: Cl; the atoms of that element that it already has: 0; its other ligands, which are O atoms: 1)", "what_changes": "the atoms of that element on the cell's terrace", "here": 4}], "method": {"slab": "The slab was cut from the bulk crystal, with 8 atomic layers. The lowest 4 are held at the bulk's places. For this record DFT relaxed all but the 32 held atoms of the slab's 70 (Ru₆₅OCl₄), in a periodic cell of 10.79 by 10.07 Å at 122° (0.92 nm²) that is 22.5 Å high.", "dft": "Plane-wave PAW DFT, with a cutoff of 540 eV (around which the plane waves fade out), a 3×3 mesh of k-points centred on Γ, Gaussian smearing of 0.2 eV and a dipole correction. Each gas is one molecule in a box, at the same cutoff. Structures were converged on r²SCAN+rVV10's own forces, to 0.03 eV/Å unless a doubt says otherwise, by our optimiser, in which a learned potential only chooses the next point. Each energy is then a single point with a search for lower electronic states, magnetic ones included.", "search": "Paths were searched with the potential PET-MAD (PET-MAD-S 1.6, learned from r²SCAN without spin), with D3(BJ) added. From 4 choices of reacting atoms it relaxed 385 poses with the bonds half made, tried to climb from 19 of them to saddles, and drove the bonds from 40 other starts, and found 40 paths, repeats included. The choices were of these sorts: with Cl pulled along the terrace; with Cl pulled off the terrace. 5 of the lowest paths were then tried in DFT. Each saddle has a negative curvature in DFT, and was followed down on both sides. A lower path, or another reaction altogether, may exist. Beside those counts, a second search from 55 new starts, with another learned potential, offered DFT two further paths. Lastly, a learned potential tried 107 hops, turns and uptakes, in search of a lower route, with any minima that the terrace's symmetry or an exchange of like atoms relates taken as one. DFT sized 1 route, by a few steps of relaxation at new minima, and across the proposed modes of new saddles. The record gives the best that DFT then followed, with each saddle converged and followed down on both sides. Not every saddle's vibrations were calculated, and at those without, only a few directions were tested for a second negative curvature.", "zero_point_terms": "They are harmonic, from the vibrations of 14 atoms at and around the reacting bonds, with all the others held.", "warnings": "The optimiser's points go through the program's interface for dynamics, which can warn of a trajectory's energy whenever the search jumps to an unrelated structure. A real change of electronic state at a given structure shows against its single point, and is then listed as a doubt."}, "known_errors": ["This sort of step hasn't been checked against measurements. In a related check of 14 measured bonds of H, O, Cl and I atoms to metals, r²SCAN+rVV10 overbound by a mean 12% (28% in the four with a halogen), where RPBE erred by 5%.", "In 25 such steps whose site and path were searched again, from other seeds and harder, the barrier moved by a mean 0.09 eV (16%). It fell by 0.1 to 0.2 eV in four, and rose by 0.1 to 0.5 eV in six. ", "Energies are electronic ones, extrapolated to no smearing, with no zero-point, thermal or entropy terms and no spin–orbit coupling. They hold for this slab and coverage, and the slab's size wasn't varied for this case.", "The adatom stands for one that a step edge, an ion or earlier etching has supplied, and the cost of making it isn't included. Real metals often etch through a thicker reacted layer, or as dimers and trimers, which weren't calculated."], "doubts": ["The leaving molecule has an open shell, for which semilocal DFT without spin–orbit coupling is less sure. That bears only on the energies to the gas.", "Some of these results are doubtful; see the notes after them."], "reacting_bonds": {"mechanism_searched": "The adatom binds one more Cl, which may also stay bound to the terrace. The path ends at the adsorbed RuOCl, if that has a minimum, and the desorption is then given only as an energy.", "bonds_to_form": ["Ru65–Cl67"], "bonds_free_to_break_or_stay": ["Ru56–Cl67", "Ru62–Cl67", "Ru64–Cl67"]}, "outcome": "Two saddles were found on the path. The step's largest rise is from the path's end to the products apart. The barrier's saddle is that of the approach across the terrace, with the new bond's atoms still 4.6 Å apart. The new bond forms over another saddle than the barrier's, which r²SCAN+rVV10 puts at +0.13 eV from the surface before the step. At the path's end the new ligand is on 2 terrace atoms.", "values": [{"quantity": "barrier", "definition": "The energy of saddle 1 less that of the surface before the step. It's the path's largest rise from a minimum to a later saddle.", "eV": {"r²SCAN+rVV10": 0.16, "rev-vdW-DF2": 0.18, "RPBE": 0.15}, "agreement": "The slab's 2 methods with dispersion span 0.02 eV, or 12% of r²SCAN+rVV10's value.", "zero_point_term_to_add_eV": {"r²SCAN+rVV10": -0.01}}, {"quantity": "reverse barrier", "definition": "The energy of saddle 1 less that of the path's end. It's the largest such rise on the way back from the path's end, from a minimum that has the new bond, and before any clearly lower one that lacks it.", "eV": {"r²SCAN+rVV10": 0.9, "rev-vdW-DF2": 0.9, "RPBE": 1.08}, "agreement": "The slab's 2 methods with dispersion span 0.00 eV, or 0% of r²SCAN+rVV10's value.", "zero_point_term_to_add_eV": {"r²SCAN+rVV10": -0.02}}, {"quantity": "largest rise", "definition": "Each method's own largest rise from one state to a later one, between the reactants and the products, among the states that it calculated. In r²SCAN+rVV10 it's from the path's end to the products apart.", "eV": {"r²SCAN+rVV10": 6.5, "rev-vdW-DF2": 6.45, "RPBE": 4.56}, "agreement": "The slab's 2 methods with dispersion span 0.05 eV, or 1% of r²SCAN+rVV10's value.", "zero_point_term_to_add_eV": {"r²SCAN+rVV10": -0.07}}, {"quantity": "reaction energy", "definition": "The energy of the products apart less that of the surface before the step. It's negative where the step releases energy. The surface after is the lowest of 3 relaxed forms.", "eV": {"r²SCAN+rVV10": 5.76, "rev-vdW-DF2": 5.73, "RPBE": 3.63}, "agreement": "The slab's 2 methods with dispersion agree on the sign, and span 0.03 eV, or 1% of r²SCAN+rVV10's value. RPBE, without dispersion, has the same sign as r²SCAN+rVV10.", "zero_point_term_to_add_eV": {"r²SCAN+rVV10": -0.06}}, {"quantity": "reaction energy before anything leaves", "definition": "The energy of the path's end less that of the surface before the step. The path's end may not be the adsorbed product's lowest form.", "eV": {"r²SCAN+rVV10": -0.74, "rev-vdW-DF2": -0.72, "RPBE": -0.93}, "zero_point_term_to_add_eV": {"r²SCAN+rVV10": 0.01}}, {"quantity": "desorption energy of what leaves", "definition": "The energy of the products apart less that of the path's end. It includes the surface's relaxation afterwards, and no barrier to it was searched for. The path's end may not be the adsorbed product's lowest form.", "eV": {"r²SCAN+rVV10": 6.5, "rev-vdW-DF2": 6.45, "RPBE": 4.56}, "agreement": "The slab's 2 methods with dispersion agree on the sign, and span 0.05 eV, or 1% of r²SCAN+rVV10's value. RPBE, without dispersion, has the same sign as r²SCAN+rVV10.", "zero_point_term_to_add_eV": {"r²SCAN+rVV10": -0.07}}, {"quantity": "reaction energy to the lowest adsorbed product found", "definition": "The energy of the lowest adsorbed product of a separate search, to which no path is given, less that of the surface before the step. In it the adatom is on 4 terrace atoms, and has O at 1.94 Å (on 2 terrace atoms) and Cl at 2.38 Å (on 2 terrace atoms).", "eV": {"r²SCAN+rVV10": -0.79, "rev-vdW-DF2": -0.77, "RPBE": -0.96}, "agreement": "The slab's 2 methods with dispersion agree on the sign, and span 0.02 eV, or 3% of r²SCAN+rVV10's value. RPBE, without dispersion, has the same sign as r²SCAN+rVV10."}, {"quantity": "desorption energy from the lowest adsorbed product found", "definition": "The energy of the products apart less that of this adsorbed product. No barrier to it was searched for.", "eV": {"r²SCAN+rVV10": 6.56, "rev-vdW-DF2": 6.5, "RPBE": 4.59}, "agreement": "The slab's 2 methods with dispersion agree on the sign, and span 0.06 eV, or 1% of r²SCAN+rVV10's value. RPBE, without dispersion, has the same sign as r²SCAN+rVV10."}], "rate_constants": {"about": "log₁₀ of rates in s⁻¹ over one saddle at one site, by harmonic transition-state theory. Each takes its method's energies, and r²SCAN+rVV10's quantum vibrations of the atoms that the zero-point terms cover, with those under 50 cm⁻¹ raised to that. The spread is that of the methods with dispersion. It isn't the whole error, since tunnelling, other paths, anharmonic motion and the other atoms' entropy are left out. None is given where a barrier is too low for the theory, or from a molecule that the method binds by under 3kT. They haven't been checked against measurements, and aren't rates of growth or etching.", "tables": [{"of": "From the surface before the step over saddle 1. The products lie above this saddle, so the whole step can be far slower.", "rates": [{"celsius": 25, "log10_per_second": {"r²SCAN+rVV10": 10.0, "rev-vdW-DF2": 9.7, "RPBE": 10.1}, "spread_in_decades": 0.3}, {"celsius": 250, "log10_per_second": {"r²SCAN+rVV10": 11.2, "rev-vdW-DF2": 11.0, "RPBE": 11.2}, "spread_in_decades": 0.2}, {"celsius": 600, "log10_per_second": {"r²SCAN+rVV10": 11.8, "rev-vdW-DF2": 11.7, "RPBE": 11.8}, "spread_in_decades": 0.1}]}, {"of": "Backwards from the path's end over saddle 1.", "rates": [{"celsius": 25, "log10_per_second": {"r²SCAN+rVV10": -2.1, "rev-vdW-DF2": -2.2, "RPBE": -5.2}, "spread_in_decades": 0.1}, {"celsius": 250, "log10_per_second": {"r²SCAN+rVV10": 4.4, "rev-vdW-DF2": 4.3, "RPBE": 2.6}, "spread_in_decades": 0.1}, {"celsius": 600, "log10_per_second": {"r²SCAN+rVV10": 7.8, "rev-vdW-DF2": 7.8, "RPBE": 6.7}, "spread_in_decades": 0.0}]}]}, "notes": ["Where two minima follow each other on the path, the saddle between them wasn't located. They can differ in conformation or in bonding.", "In the surface after the step the other adsorbed Cl atoms are in the lowest arrangement that was relaxed for this record, so the energies to the gas include their rearranging.", "In rev-vdW-DF2 the atoms' moments differ much from r²SCAN+rVV10's in the surface before the step, the surface after the step, the leaving gas, saddle 1, saddle 2 and the path's end.", "RPBE's values are less sure, since the program warned of saddle 2 (unconfirmed state).", "In RPBE the atoms' moments differ much from r²SCAN+rVV10's in the surface before the step, the surface after the step, saddle 1, saddle 2 and the path's end."], "states": {"about": "All of these are r²SCAN+rVV10's, unless a key names another method. An atom's number is its place in the cell, and a bonded neighbour is any atom within about 1.3 times the sum of the covalent radii, which at a saddle can be a mere contact. Energies count from the surface before the step, with any arriving gas far away. An imaginary wavenumber is from DFT's curvature along a direction that the optimiser's model gave, so its size is a lower limit. Atoms' moments are Hirshfeld's. Where a molecule has no bound empty level, its LUMO is a state of its box. A d band's centre is taken from 10 eV below the Fermi level to 5 eV above. The dipole is the whole cell's, and is positive where its positive end is on top.", "in_order": [{"state": "the surface before the step", "is": "a minimum", "energy_eV": 0.0, "lengths_Å": {"Ru65–Cl67": 5.26, "Ru56–Cl67": 2.5, "Ru62–Cl67": 3.7, "Ru64–Cl67": 3.71}, "bonded_neighbours_Å": {"Ru56": "Cl67 2.50, 10 Ru at 2.62 to 2.74", "Ru62": "9 Ru at 2.52 to 2.67", "Ru64": "Cl69 2.43, 8 Ru at 2.55 to 2.77", "Ru65": "O66 1.99, Ru55 2.51, Ru63 2.52, Ru62 2.52, Ru49 2.52", "Cl67": "Ru59 2.43, Ru61 2.50, Ru56 2.50"}, "bader_charges_e": {"Ru56": 0.11, "Ru62": -0.06, "Ru64": 0.13, "Ru65": 0.33, "Cl67": -0.46}, "moments_muB": {"cell": 0.64, "Ru56": 0.04, "Ru62": -0.02, "Ru64": 0.36, "Ru65": -0.63, "Cl67": 0.0}, "work_function_eV": 4.8, "d_band_centres_from_the_fermi_level_eV": {"Ru56": -2.04, "Ru62": -1.82, "Ru64": -1.79, "Ru65": -1.49}, "cell's_moment_by_method_muB": {"r²SCAN+rVV10": 0.6, "rev-vdW-DF2": 0.0, "RPBE": 0.0}, "dipole_e_Å": 0.04}, {"state": "the path's start", "is": "a minimum", "energy_eV": 0.0, "lengths_Å": {"Ru65–Cl67": 5.26, "Ru56–Cl67": 2.5, "Ru62–Cl67": 3.7, "Ru64–Cl67": 3.71}}, {"state": "saddle 1", "is": "a saddle", "energy_eV": 0.16, "lengths_Å": {"Ru65–Cl67": 4.58, "Ru56–Cl67": 2.42, "Ru62–Cl67": 2.9, "Ru64–Cl67": 3.53}, "angles_deg": {"Ru56–Cl67–Ru65": 86, "Ru62–Cl67–Ru65": 31, "Ru64–Cl67–Ru65": 53}, "imaginary_wavenumber_per_cm": 55, "bonded_neighbours_Å": {"Ru56": "Cl67 2.42, 10 Ru at 2.60 to 2.75", "Ru62": "9 Ru at 2.56 to 2.69", "Ru64": "Cl69 2.42, 8 Ru at 2.54 to 2.74", "Ru65": "O66 2.01, Ru55 2.50, Ru63 2.51, Ru49 2.54, Ru62 2.56", "Cl67": "Ru56 2.42, Ru59 2.47"}, "bader_charges_e": {"Ru56": 0.12, "Ru62": 0.0, "Ru64": 0.14, "Ru65": 0.33, "Cl67": -0.48}, "moments_muB": {"cell": 1.22, "Ru56": 0.05, "Ru62": -0.05, "Ru64": 0.4, "Ru65": -1.01, "Cl67": 0.0}, "work_function_eV": 4.77, "dipole_e_Å": 0.05, "other_bonds_since_the_reactants": "Ru61–Cl67 parted"}, {"state": "intermediate 1", "is": "a minimum", "energy_eV": 0.09, "lengths_Å": {"Ru65–Cl67": 3.9, "Ru56–Cl67": 2.47, "Ru62–Cl67": 2.4, "Ru64–Cl67": 3.07}, "other_bonds_since_the_reactants": "Ru51–Cl68, Ru59–Cl67 and Ru61–Cl67 parted"}, {"state": "intermediate 2", "is": "a minimum", "energy_eV": 0.12, "lengths_Å": {"Ru65–Cl67": 3.71, "Ru56–Cl67": 2.52, "Ru62–Cl67": 2.4, "Ru64–Cl67": 2.59}, "other_bonds_since_the_reactants": "Ru51–Cl68, Ru59–Cl67 and Ru61–Cl67 parted"}, {"state": "saddle 2", "is": "a saddle", "energy_eV": 0.13, "lengths_Å": {"Ru65–Cl67": 3.5, "Ru56–Cl67": 2.74, "Ru62–Cl67": 2.4, "Ru64–Cl67": 2.5}, "angles_deg": {"Ru56–Cl67–Ru65": 108, "Ru62–Cl67–Ru65": 48, "Ru64–Cl67–Ru65": 77}, "imaginary_wavenumber_per_cm": 75, "bonded_neighbours_Å": {"Ru56": "10 Ru at 2.60 to 2.71, Cl67 2.74", "Ru62": "Cl67 2.40, 9 Ru at 2.59 to 2.67", "Ru64": "Cl67 2.50, 8 Ru at 2.57 to 2.72", "Ru65": "O66 2.01, Ru55 2.48, Ru63 2.49, Ru62 2.59, Ru49 2.60", "Cl67": "Ru62 2.40, Ru64 2.50, Ru56 2.74"}, "bader_charges_e": {"Ru56": 0.09, "Ru62": 0.09, "Ru64": 0.17, "Ru65": 0.39, "Cl67": -0.49}, "moments_muB": {"cell": 0.86, "Ru56": 0.0, "Ru62": -0.1, "Ru64": 0.5, "Ru65": -1.25, "Cl67": 0.0}, "work_function_eV": 4.94, "dipole_e_Å": -0.03, "other_bonds_since_the_reactants": "Ru51–Cl68, Ru59–Cl67, Ru61–Cl67 and Ru64–Cl69 parted"}, {"state": "the path's end", "is": "a minimum", "energy_eV": -0.74, "lengths_Å": {"Ru65–Cl67": 2.35, "Ru56–Cl67": 3.86, "Ru62–Cl67": 2.42, "Ru64–Cl67": 2.68}, "bonded_neighbours_Å": {"Ru56": "10 Ru at 2.57 to 2.70", "Ru62": "Cl67 2.42, 9 Ru at 2.58 to 2.69", "Ru64": "Cl69 2.49, Cl67 2.68, 8 Ru at 2.60 to 2.74", "Ru65": "O66 1.95, Cl67 2.35, Ru55 2.50, Ru63 2.51, Ru62 2.61, Ru49 2.64", "Cl67": "Ru65 2.35, Ru62 2.42, Ru64 2.68"}, "bader_charges_e": {"Ru56": 0.0, "Ru62": 0.11, "Ru64": 0.19, "Ru65": 0.48, "Cl67": -0.49}, "moments_muB": {"cell": 1.04, "Ru56": -0.07, "Ru62": -0.07, "Ru64": 0.2, "Ru65": -0.07, "Cl67": 0.0}, "work_function_eV": 4.92, "dipole_e_Å": -0.02, "other_bonds_since_the_reactants": "Ru51–Cl68, Ru59–Cl67 and Ru61–Cl67 parted"}, {"state": "the surface after the step", "is": "a minimum", "bonded_neighbours_Å": {"Ru56": "10 Ru at 2.62 to 2.70", "Ru62": "8 Ru at 2.59 to 2.72", "Ru64": "Cl70 2.39, 8 Ru at 2.62 to 2.72"}, "bader_charges_e": {"Ru56": 0.0, "Ru62": -0.03, "Ru64": 0.13}, "moments_muB": {"cell": 0.0, "Ru56": -0.01, "Ru62": -0.66, "Ru64": 0.45}, "work_function_eV": 5.38, "cell's_moment_by_method_muB": {"r²SCAN+rVV10": 0.0, "rev-vdW-DF2": 0.0, "RPBE": 0.0}, "dipole_e_Å": -0.25}, {"state": "the leaving gas", "is": "a molecule of RuOCl", "lengths_Å": {"Ru65–Cl67": 2.22}, "bonded_neighbours_Å": {"Ru65": "O66 1.68, Cl67 2.22", "Cl67": "Ru65 2.22"}, "bader_charges_e": {"Ru65": 1.12, "Cl67": -0.48}, "moments_muB": {"molecule": 3.0, "Ru65": 2.41, "O66": 0.49}, "homo_lumo_gap_eV": {"r²SCAN+rVV10": 1.5}}]}, "structures": {"about": "Positions in Å of the reacting groups and the atoms that hold them, with the vacuum along +z. The minima and saddles are r²SCAN+rVV10's. The slab is periodic in its plane, so two bonded atoms may be printed a cell apart.", "the path's start": "Ru49 4.04 5.30 13.00; Ru55 1.37 5.30 12.94; Ru56 4.04 1.06 13.03; Ru59 2.66 -1.04 13.76; Ru61 0.08 7.37 13.83; Ru62 2.68 3.21 13.72; Ru63 2.70 7.44 13.75; Ru64 5.35 3.25 13.77; Ru65 2.65 5.32 15.10; O66 1.51 6.93 15.30; Cl67 4.01 0.18 15.37", "saddle 1": "Ru49 4.03 5.29 13.01; Ru55 1.37 5.28 12.95; Ru56 4.06 1.05 13.00; Ru59 2.69 -1.03 13.78; Ru61 0.07 7.36 13.81; Ru62 2.68 3.20 13.74; Ru63 2.70 7.45 13.75; Ru64 5.37 3.26 13.75; Ru65 2.61 5.35 15.12; O66 1.44 6.98 15.27; Cl67 3.31 0.83 15.29", "saddle 2": "Ru49 4.05 5.34 13.03; Ru55 1.36 5.30 12.94; Ru56 4.05 1.03 13.02; Ru59 2.66 -1.05 13.73; Ru61 0.05 7.41 13.81; Ru62 2.69 3.22 13.72; Ru63 2.71 7.44 13.75; Ru64 5.37 3.25 13.75; Ru65 2.53 5.38 15.13; O66 1.37 7.01 15.27; Cl67 3.94 2.19 15.50", "the path's end": "Ru49 4.05 5.33 13.03; Ru55 1.36 5.29 12.95; Ru56 4.03 1.02 12.98; Ru59 2.68 -1.03 13.73; Ru61 0.03 7.42 13.79; Ru62 2.68 3.22 13.75; Ru63 2.71 7.46 13.74; Ru64 5.37 3.22 13.78; Ru65 2.51 5.40 15.18; O66 1.41 7.01 15.25; Cl67 3.75 3.54 15.90"}, "notes_on_the_results": {"doubts": ["Another form of this site took a further ligand with no barrier as DFT relaxed it, and ended 0.28 eV below the one that is used.", "In r²SCAN+rVV10 this slab is slightly lower with weak magnetic moments, which are probably an artefact of the functional.", "The program warned of the electronic state or energy of the lowest adsorbed product (unconfirmed state).", "The program warned of the electronic state or energy of the surface before the step (unconfirmed state).", "The relaxation of the leaving gas ran out of steps, with a largest force of 0.08 eV/Å.", "The program warned of the electronic state or energy of the path's start (unconfirmed state).", "The program warned of the electronic state or energy of saddle 1 (unconfirmed state).", "The program warned of the electronic state or energy of saddle 2 (unconfirmed state)."]}, "run_times": ["search for an adatom's site with the learned potential PET-MAD and D3(BJ), 2 runs (70 atoms): 612 to 721 s each on 16 vCPUs (AMD EPYC).", "r²SCAN+rVV10 relaxation, with the learned potential PET-MAD choosing the steps, 15 runs (67 to 70 atoms): 159 to 2,519 s each on 16 vCPUs (AMD EPYC, AMD EPYC 9755, Intel Xeon, Intel Xeon 6975P-C).", "r²SCAN+rVV10 single point, with a search for lower electronic states, 22 runs (67 to 70 atoms): 1,516 to 8,378 s each on 16 vCPUs (AMD EPYC, AMD EPYC 9755, Intel Xeon, Intel Xeon 6975P-C).", "r²SCAN+rVV10 relaxations of a molecule in the DFT code, from several shapes and spins (3 atoms): 1,505 s on 8 vCPUs (AMD EPYC).", "starts for a second search with the learned potential PET-MAD and D3(BJ), 2 runs (70 atoms): 183 to 189 s each on 8 vCPUs (Intel Xeon).", "searches for saddles and their ends with a learned potential, and not DFT, 7 runs (70 atoms): 4 to 18 s each on one shared H100.", "single points on a second search's paths with the learned potential PET-MAD and D3(BJ), 2 runs (70 atoms): 49 to 82 s each on 4 vCPUs (Intel Xeon).", "search for the step's paths with the learned potential PET-MAD and D3(BJ), 2 runs (70 atoms): 1,234 to 2,043 s each on 16 vCPUs (AMD EPYC).", "r²SCAN+rVV10 search for saddles and their ends in the DFT code, with the learned potential PET-MAD choosing the steps, 2 runs (70 atoms): 10,475 to 14,344 s each on 16 vCPUs (Intel Xeon, Intel Xeon 6975P-C).", "relaxations with the learned potential PET-MAD and D3(BJ) (67 atoms): 327 s on 8 vCPUs (Intel Xeon).", "r²SCAN+rVV10 relaxation of a molecule in the DFT code, with the learned potential PET-MAD choosing the steps, 5 runs (3 atoms): 195 to 277 s each on 8 vCPUs (AMD EPYC, AMD EPYC 9755).", "r²SCAN+rVV10 single point of a molecule in the DFT code, with a search for lower electronic states, 3 runs (3 atoms): 92 to 119 s each on 8 vCPUs (AMD EPYC, AMD EPYC 9755).", "rev-vdW-DF2 single point of a molecule in the DFT code, with a search for lower electronic states (3 atoms): 94 s on 8 vCPUs (AMD EPYC 9755).", "RPBE single point of a molecule in the DFT code, with a search for lower electronic states (3 atoms): 37 s on 8 vCPUs (AMD EPYC 9755).", "rev-vdW-DF2 single point, with a search for lower electronic states, 2 runs (70 atoms): 471 to 532 s each on 16 vCPUs (AMD EPYC 9755, Intel Xeon 6975P-C).", "RPBE single point, with a search for lower electronic states, 2 runs (70 atoms): 393 to 537 s each on 16 vCPUs (AMD EPYC 9755, Intel Xeon 6975P-C).", "rev-vdW-DF2 single points on 3 structures in the DFT code, with a search for lower electronic states (70 atoms): 1,266 s on 16 vCPUs (Intel Xeon 6975P-C).", "RPBE single points on 3 structures in the DFT code, with a search for lower electronic states (70 atoms): 1,690 s on 16 vCPUs (AMD EPYC 9755).", "r²SCAN+rVV10 force constants by finite differences in the DFT code, 7 runs (67 to 70 atoms): 6,852 to 14,494 s each on 16 vCPUs (AMD EPYC 9755, Intel Xeon 6975P-C, Intel Xeon Platinum 8259CL).", "r²SCAN+rVV10 force constants by finite differences in the DFT code (3 atoms): 256 s on 8 vCPUs (AMD EPYC 9755).", "relaxations with a learned potential, and not DFT (70 atoms): 1 s on one shared H100.", "r²SCAN+rVV10 rough relaxation of a proposed saddle across its mode in the DFT code, with the learned potential PET-MAD choosing the steps, 2 runs (70 atoms): 1,245 to 1,377 s each on 16 vCPUs (AMD EPYC 9755).", "r²SCAN+rVV10 rough relaxation of a proposed minimum in the DFT code, with the learned potential PET-MAD choosing the steps (70 atoms): 1,210 s on 16 vCPUs (AMD EPYC 9755).", "rev-vdW-DF2 single points on 4 structures in the DFT code, with a search for lower electronic states (70 atoms): 2,163 s on 16 vCPUs (AMD EPYC 9755).", "RPBE single points on 4 structures in the DFT code, with a search for lower electronic states (70 atoms): 3,130 s on 16 vCPUs (AMD EPYC 9755)."]}